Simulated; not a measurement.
{"subject": "Segregation of O to the coincidence interface of Ru(0001) with Ti(0001)", "series": ["Guests at the coincidence interface of Ru(0001) with Ti(0001), in which the guest changes", "O at the interfaces of Ru (hcp), in which the other material or the faces that meet changes"], "method": "Plane-wave PAW r²SCAN, at a cutoff of 540 eV, with no spin–orbit coupling, zero-point energy or entropy. The periodic cell has 148 sites and one guest for every 1.01 nm² of the interface, 10.8 Å from its images. Its size is fixed, and its second interface, whose atoms are held, is 12.8 Å away across the Ru. The learned potential PET-MAD proposed forms at the interface from 72 starts. r²SCAN relaxed 7 of those forms, mostly the likeliest to be lowest. The perfect crystal, in a cell of 96 sites, was searched likewise. The starts had the guest both on sites and in holes, and an atom that it replaces goes to the perfect crystal. A guest beside a vacancy wasn't tried, and a large one may lie lower there. Nor was it tried on the sites of the Ti or inside that, where it may lie lower. Relaxations ran to 0.015 eV/Å, looser than the program's default, on 4 k-points with a Gaussian smearing of 0.25 eV. Each energy is a single point on 25 k-points, at a smearing of 0.15 eV, with a search for lower electronic states, extrapolated to no smearing. In those the program solves a few k-points and interpolates to the rest, which isn't its default, and the search's trials take a coarser mesh. The other cells' meshes are about as dense. The other methods are such single points on r²SCAN's lowest structures, scaled to their own volume of Ru: PBEsol (510 eV, lengths × 0.9954) and RPBE (510 eV, lengths × 1.0116). Neighbours are an element's atoms up to 1.25 times as far as its nearest. A Bader charge is left out where the program warned that the basins are ill-defined. A segregation energy is a form's energy less that of the guest's lowest form in the perfect crystal, so a negative one means that the interface binds it. Whether the guest would dissolve or precipitate isn't tested.", "known_errors": "In our tests on 6 cases at interfaces, twice the area moved the lowest segregation energy by 0.04 eV on average (8% of the mean size, and at most 0.11 eV), and the change in the work of separation by 0.07 eV on average (8% of the mean size, and at most 0.18 eV). Harder searches on other potentials found a form over 0.05 eV lower, in the bulk or at the interface, in none of 20 random cases, and on the faces in 4 of 20. None of those tests had a compound wire or SiO2. ", "lab_check": "Too few measurements could be compared to pass or fail our segregation energies at interfaces. Against the only one, a loosely measured enthalpy at Al's interface with Al₂O₃, r²SCAN bound the guest too weakly, by 57% of the measured size.", "clean_interface": {"method": "r²SCAN", "surface_cells_of_wire_and_partner": [16, 13], "angle_between_their_shortest_lattice_vectors_deg": 13.9, "wire_strain_percent": 0, "partner_principal_strains_percent": [2.2, 2.2], "wire_thickness_A": 12.8, "partner_thickness_A": 9.0, "wire_atoms_in_a_full_layer": 16, "wire_atoms_added_at_the_interface": 0, "wires_outer_layers": [{"atoms": 16, "spacing_from_the_partners_first_layer_A": 2.14}], "pairs_across_the_interface": {"Ru-Ti": {"shortest_A": 2.32, "within_3.67_A": {"pairs_per_nm2": 53.3, "mean_A": 2.91}}}, "work_of_separation_J_m2": 5.01, "work_of_parting_one_layer_within_the_wire_J_m2": 4.37, "found_by": "learned potentials' searches over translations and the number of the wire's atoms, with the lowest forms relaxed in r²SCAN. The orientation and termination were chosen, and the interface was kept sharp."}, "doubts": ["Some of these results are doubtful; see the notes after them."], "in_the_perfect_crystal": [{"form": "interstitial", "r²SCAN": {"nearest_site_of_the_clean_cell_A": 1.49, "guest_to_neighbours_A": {"Ru": [1.87, 1.9, 1.91, 1.91]}, "guest_Voronoi_volume_A3": 9.8, "largest_move_of_the_host_A": 0.38, "guest_Bader_charge_e": -0.98}}, {"form": "in place of Ru", "r²SCAN": {"site_without_the_guest": {"neighbours": "12 Ru at a mean 2.67 Å", "Voronoi_volume_A3": 13.5}, "guest_off_that_site_A": 1.0, "guest_to_neighbours_A": {"Ru": [1.97, 1.97, 1.97]}, "guest_Voronoi_volume_A3": 13.0, "largest_move_of_the_host_A": 0.05, "guest_Bader_charge_e": -0.89, "above_the_lowest_eV": 0.29}}], "at_the_interface": [{"form": "interstitial, 1.6 Å from the plane, towards the Ti", "such_places_per_nm2": 0.99, "r²SCAN": {"nearest_site_of_the_clean_cell_A": 1.78, "guest_to_neighbours_A": {"Ti": [1.9, 1.92, 1.92, 1.93]}, "guest_Voronoi_volume_A3": 11.0, "largest_move_of_the_host_A": 0.12, "segregation_energy_eV": -6.03}}, {"form": "interstitial, 1.5 Å from the plane, towards the Ti", "such_places_per_nm2": 2.96, "r²SCAN": {"nearest_site_of_the_clean_cell_A": 1.6, "guest_to_neighbours_A": {"Ti": [1.9, 1.91, 1.92, 1.92]}, "guest_Voronoi_volume_A3": 10.9, "largest_move_of_the_host_A": 0.33, "segregation_energy_eV": -5.81}}, {"form": "interstitial, 1.6 Å from the plane, towards the Ti", "such_places_per_nm2": 2.96, "r²SCAN": {"nearest_site_of_the_clean_cell_A": 1.43, "guest_to_neighbours_A": {"Ti": [1.9, 1.91, 1.91, 1.94]}, "guest_Voronoi_volume_A3": 10.9, "largest_move_of_the_host_A": 0.53, "segregation_energy_eV": -5.72}}, {"form": "interstitial, 1.6 Å from the plane, towards the Ti", "such_places_per_nm2": 2.96, "r²SCAN": {"nearest_site_of_the_clean_cell_A": 1.69, "guest_to_neighbours_A": {"Ti": [1.89, 1.9, 1.92, 2.0]}, "guest_Voronoi_volume_A3": 10.9, "largest_move_of_the_host_A": 0.22, "segregation_energy_eV": -5.63}}, {"form": "interstitial, 1.7 Å from the plane, towards the Ti", "such_places_per_nm2": 2.96, "r²SCAN": {"nearest_site_of_the_clean_cell_A": 1.7, "guest_to_neighbours_A": {"Ti": [1.88, 1.89, 1.89, 1.95]}, "guest_Voronoi_volume_A3": 10.7, "largest_move_of_the_host_A": 0.24, "segregation_energy_eV": -5.54}}, {"form": "off its site, 1.3 Å from the plane, towards the Ti, with one Ru site left empty 2.4 Å away", "such_places_per_nm2": 2.96, "r²SCAN": {"site_without_the_guest": {"neighbours": "3 Ti at a mean 2.77 Å and 9 Ru at a mean 2.69 Å", "Voronoi_volume_A3": 13.9}, "guest_off_that_site_A": 2.42, "guest_to_neighbours_A": {"Ti": [1.9, 1.91, 1.91, 1.98]}, "guest_Voronoi_volume_A3": 12.0, "largest_move_of_the_host_A": 0.3, "segregation_energy_eV": -4.23}}], "lowest_form": {"segregation_energy_eV": {"r²SCAN": -6.03, "PBEsol": -6.01, "RPBE": -5.7}, "agreement": "The methods agree on the sign. In r²SCAN, PBEsol and RPBE the interface binds the guest. They span 0.33 eV, or 5% of the largest."}, "cohesion": {"method": "The cell is parted between its two materials by 13 Å of vacuum, with a dipole correction, and relaxed. The change in the work of separation is the guest's energy on the faces less that in its lowest form at the interface (Rice and Wang's measure), so a positive one strengthens it and a negative one embrittles it. This is ideal brittle parting, with no plasticity, and it matters only as far as the guest gathers there. r²SCAN relaxed 4 of the potential's forms on the faces. The two materials stay joined at the cell's second interface.", "lab_check": "This sort missed its lab check, of the sign of a guest's effect on adhesion. With the guest in the lowest form that counted on either face, r²SCAN (in some cases r²SCAN+rVV10) had the right sign in 12 of 13 cases where it lowers a measured adhesion, and in 6 of 11 where it raises one (3 of 11 before we found values on oxides' faces unsound, and stopped counting them). With the guest kept on the wire's face those were 9 of 13 and 9 of 11. Most of the measurements are loose, and a bare face can be far more reactive than a real one.", "doubts": ["Some of these results are doubtful; see the notes after them."], "with_the_guest_on_the_face_of_the_wire": {"form": "added, 1.1 Å beyond the outermost plane of the face of Ru", "r²SCAN": {"guest_to_neighbours_A": {"Ru": [1.99, 1.99, 1.99]}, "largest_move_of_the_host_A": 0.12, "guest_Bader_charge_e": -0.92, "change_in_work_function_eV": 0.05, "segregation_energy_eV": -4.36}, "change_in_work_of_separation_eV_per_guest": {"r²SCAN": 1.67, "PBEsol": 1.51, "RPBE": 1.41}, "at_this_coverage": {"r²SCAN": {"J_m2": 0.26, "percent_of_the_clean_work": 5.3}}, "agreement": "The methods agree on the sign. In r²SCAN, PBEsol and RPBE it raises the work of this parting, which isn't the easiest. They span 0.26 eV, or 16% of the largest."}, "with_the_guest_on_the_face_of_the_other_material": {"form": "added, 1.1 Å beyond the outermost plane of the face of Ti", "r²SCAN": {"guest_to_neighbours_A": {"Ti": [1.93, 1.93, 1.93]}, "largest_move_of_the_host_A": 0.14, "change_in_work_function_eV": 0.04, "segregation_energy_eV": -7.33}, "change_in_work_of_separation_eV_per_guest": {"r²SCAN": -1.3, "PBEsol": -1.44, "RPBE": -1.51}, "at_this_coverage": {"r²SCAN": {"J_m2": -0.21, "percent_of_the_clean_work": -4.1}}, "agreement": "The methods agree on the sign. In r²SCAN, PBEsol and RPBE it lowers the work of separation of the interface. They span 0.21 eV, or 14% of the largest."}, "notes_on_the_results": {"doubts": ["In r²SCAN, PBEsol and RPBE, on the faces, the cell without the guest is magnetic, and the guest can change its moments.", "The clean Ru parts more easily within itself, so this isn't where the joint would break, and its own atoms may also gain by staying on the other face."]}}, "structure": {"about": "The lowest form at the interface, relaxed in r²SCAN, in Å, from the guest outwards. The interface is normal to z.", "cell": [[10.817, 0.0, 0.0], [-5.408, 9.368, 0.0], [-5.408, 3.123, 21.861]], "atoms": "O 0.00 0.00 0.00; Ti -0.01 0.00 1.90; Ti 1.22 1.40 -0.50; Ti 0.60 -1.76 -0.50; Ti -1.82 0.37 -0.51; Ru -0.07 -1.55 -2.75; Ru -1.30 0.83 -2.75; Ru 1.38 0.71 -2.75; Ti -2.48 -2.47 -0.46; Ti 3.39 -0.91 -0.46; Ti -0.90 3.39 -0.46; Ti 2.95 0.74 1.83; Ti -2.12 2.18 1.83; Ti -0.84 -2.92 1.83; Ti -2.98 -0.73 1.84; Ti 2.12 -2.21 1.84; Ti 0.85 2.94 1.84; Ru 0.07 3.12 -2.63; Ru -2.74 -1.50 -2.63; Ru 2.67 -1.62 -2.63; Ti 0.45 -1.73 4.10; Ti 1.27 1.25 4.11; Ti -1.73 0.48 4.11; Ti 4.17 1.99 -0.50; Ti -0.37 -4.61 -0.50; Ti -3.81 2.62 -0.50; Ti 2.57 -3.91 -0.50; Ti 2.10 4.18 -0.50; Ti -4.67 -0.26 -0.50; Ru 0.00 0.00 -4.84; Ru -4.00 0.83 -2.60; Ru 1.28 -3.89 -2.60; Ru 2.73 3.05 -2.60; Ru -2.65 3.17 -2.60; Ru -1.41 -3.88 -2.60; Ru 4.07 0.71 -2.60; Ti -0.84 3.31 4.11; Ti 3.29 -0.93 4.11; Ti -2.45 -2.38 4.11; Ti -5.00 1.45 1.80; Ti 4.99 -1.44 1.85; Ru 1.37 2.33 -4.81; Ru -2.70 0.01 -4.81; Ru 1.34 -2.35 -4.81; Ru -1.38 -2.35 -4.82; Ru -1.35 2.37 -4.82; Ru 2.73 -0.02 -4.82; Ti -3.75 2.64 4.13; Ti -4.60 -0.25 4.13; Ti 2.51 -3.86 4.13; Ti 2.09 4.11 4.13; Ru 4.08 -3.89 -2.62; Ru 5.41 -1.59 -2.62; Ti 5.41 -3.12 -0.42; Ti -4.17 4.32 1.80; Ti 4.16 -4.33 1.85; Ti 0.00 0.00 6.35; Ru -4.04 2.36 -4.77; Ru -0.02 -4.68 -4.77; Ru 4.07 2.33 -4.77; Ru 4.05 -2.34 -4.78; Ru -5.41 3.12 -2.65; Ti 2.83 0.78 6.43; Ti -2.09 2.07 6.43; Ti -0.75 -2.84 6.43; Ru -1.36 0.79 -6.92; Ru 1.36 0.78 -6.92; Ru 0.00 -1.57 -6.92; Ti 0.93 2.93 6.41; Ti 2.08 -2.27 6.41; Ti -3.01 -0.66 6.41; Ru 2.69 -4.67 -4.77; Ru 5.43 0.00 -4.77; Ti 5.41 -3.12 4.15; Ru 0.01 3.13 -6.90; Ru 2.71 -1.57 -6.90; Ru -2.71 -1.56 -6.90; Ru -4.06 0.79 -6.89; Ru 2.71 3.12 -6.89; Ru 1.35 -3.91 -6.89; Ru -2.71 3.13 -6.89; Ru -1.36 -3.91 -6.89; Ru 4.07 0.78 -6.89; Ti -6.66 1.93 4.14; Ti -7.07 3.60 1.80; Ti 4.82 -1.39 6.41; Ti -1.21 4.87 6.41; Ti -3.62 -3.48 6.41; Ti 7.07 -3.60 1.85; Ru 6.74 -3.89 -2.62; Ti -5.06 1.47 6.42; Ti -5.82 4.80 4.13; Ru 6.76 -2.34 -4.78; Ru 5.41 -4.69 -4.78; Ru 1.32 0.77 8.54; Ru -1.33 0.76 8.54; Ru 0.01 -1.53 8.54; Ti -4.15 4.25 6.42; Ru 4.06 -3.90 -6.89; Ru 5.41 -1.56 -6.89; Ru 0.00 0.00 -9.05; Ru 2.73 -1.50 8.56; Ru -0.07 3.11 8.56; Ru -2.66 -1.62 8.56; Ru -5.41 3.12 -6.90; Ru 1.34 2.35 -9.05; Ru 1.36 -2.34 -9.05; Ru -2.70 -0.01 -9.05; Ru -1.35 2.34 -9.06; Ru 2.70 0.00 -9.06; Ru -1.35 -2.34 -9.06; Ru -3.99 0.78 8.53; Ru -2.72 3.19 8.52; Ru 4.05 2.34 -9.03; Ru 0.01 -4.68 -9.03; Ru -4.05 2.33 -9.03; Ti -7.02 3.65 6.42; Ru 4.06 -2.34 -9.05; Ru -5.31 -1.59 8.62; Ru -1.38 5.57 8.62; Ru 6.76 -3.90 -6.89; Ru 8.11 -4.70 -4.77; Ru 5.40 -0.01 -9.04; Ru 2.71 -4.68 -9.04; Ru -5.41 3.12 8.57; Ru 1.35 -0.78 10.70; Ru 0.00 1.56 10.70; Ru -1.35 -0.78 10.70; Ru -6.69 0.76 8.52; Ru -4.09 5.52 8.53; Ru 2.72 1.54 10.69; Ru -2.70 1.58 10.69; Ru -0.02 -3.13 10.69; Ru 1.35 3.88 10.73; Ru 2.68 -3.11 10.73; Ru -4.03 -0.77 10.73; Ru 4.08 -0.78 10.72; Ru -1.36 3.92 10.72; Ru -2.71 -3.14 10.72; Ru 5.41 -4.68 -9.05; Ru 6.76 -2.34 -9.05; Ru -5.39 1.56 10.69; Ru -4.07 3.92 10.69; Ru -6.82 5.41 8.52; Ru -8.15 3.07 8.53; Ru 5.41 -3.12 10.74; Ru 8.11 -4.68 -9.04; Ru -6.77 3.89 10.69; Ru -9.54 5.39 8.62"}, "notes_on_the_results": {"doubts": ["Some forms at the interface were set aside, since their host stayed below the clean cell's energy without the guest. So that cell isn't its own lowest form.", "In its lowest form at the interface the guest has slipped into or just under the first layer of the Ti, and deeper places there may be lower still."]}, "run_times": ["relaxations with the learned potential PET-MAD, which propose the guest's sites, 3 runs (96 to 148 atoms): 58 to 366 s each on 16 vCPUs (AMD EPYC, Intel Xeon).", "r²SCAN relaxation, 4 runs (96 to 97 atoms): 108 to 380 s each on 8 vCPUs (AMD EPYC).", "r²SCAN single point, with a search for lower electronic states, in the DFT code, 6 runs (96 to 149 atoms): 428 to 5,380 s each on 16 vCPUs (AMD EPYC, Intel Xeon).", "r²SCAN single point, with a search for lower electronic states, in the DFT code, 5 runs (97 to 149 atoms): 39 to 133 s each on one H100.", "r²SCAN single point, with a search for lower electronic states, in the DFT code, 2 runs (96 to 148 atoms): 32 to 123 s each on one H200.", "PBEsol stresses of the perfect crystal, for its lattice, in the DFT code (2 atoms): 13 s on 16 vCPUs (AMD EPYC).", "PBEsol single point, with a search for lower electronic states, in the DFT code, 2 runs (96 to 97 atoms): 361 to 550 s each on 8 vCPUs (AMD EPYC).", "RPBE stresses of the perfect crystal, for its lattice, in the DFT code (2 atoms): 13 s on 16 vCPUs (AMD EPYC).", "RPBE single point, with a search for lower electronic states, in the DFT code, 2 runs (96 to 97 atoms): 391 to 549 s each on 8 vCPUs (AMD EPYC).", "r²SCAN relaxation, 11 runs (148 to 149 atoms): 214 to 1,381 s each on 16 vCPUs (AMD EPYC, Intel Xeon, Intel Xeon 6975P-C).", "r²SCAN single point, with a search for lower electronic states, in the DFT code, in which at least one calculation stopped for want of memory, 2 runs (148 to 149 atoms): 1,621 to 2,159 s each on 16 vCPUs (Intel Xeon).", "r²SCAN relaxation (148 atoms): 14 s on one H200.", "PBEsol single point, with a search for lower electronic states, in the DFT code, in which at least one calculation stopped for want of memory: 514 s on 16 vCPUs (Intel Xeon).", "PBEsol single point, with a search for lower electronic states, in the DFT code (149 atoms): 1,436 s on 32 vCPUs (AMD EPYC 9755).", "PBEsol single point, with a search for lower electronic states, in the DFT code (148 atoms): 1,450 s on 16 vCPUs (Intel Xeon 6975P-C).", "RPBE single point, with a search for lower electronic states, in the DFT code, in which at least one calculation stopped for want of memory, 2 runs: 218 to 372 s each on 16 vCPUs (AMD EPYC, Intel Xeon).", "RPBE single point, with a search for lower electronic states, in the DFT code, 2 runs (148 to 149 atoms): 722 to 1,623 s each on 32 vCPUs (AMD EPYC, Intel Xeon).", "r²SCAN relaxation, in which at least one calculation stopped for want of memory, 5 runs: 653 to 1,651 s each on 16 vCPUs (AMD EPYC, Intel Xeon).", "r²SCAN relaxation, 4 runs (149 atoms): 668 to 2,659 s each on 32 vCPUs (AMD EPYC 9755, Intel Xeon).", "r²SCAN relaxation (148 atoms): 47 s on one H100.", "r²SCAN single point, with a search for lower electronic states, in the DFT code (148 atoms): 1,322 s on 32 vCPUs (Intel Xeon).", "PBEsol single point, with a search for lower electronic states, in the DFT code, 4 runs (148 to 149 atoms): 44 to 50 s each on one H100.", "RPBE single point, with a search for lower electronic states, in the DFT code, 4 runs (148 to 149 atoms): 42 to 53 s each on one H100."]}